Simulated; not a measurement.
{"formula": "SrAlF5", "space_group": "P2_1/c", "property": "point defect", "of": {"defect": "Si on Al's site", "site": ["Al", "4e", 0.2961, 0.206, 0.6641]}, "method": {"name": "HSE06 supercell at one k-point, with the atoms held where r²SCAN left them after a search in PBEsol, and corrected for its size", "program": "VASP 6.6.1, with our DFT code for the band gap and the permittivities, and pydefect 0.10.1 for the correction"}, "notes": ["Only the nearest neighbours are listed, so longer bonds may be left out.", "The remaining notes are on the crystal's structure and ground state.", "The gap of a halide in r²SCAN is typically 25 to 35% too narrow, by our tests."], "caution": "Some of these results are doubtful; see the notes after them.", "values": {"host_band_gap_eV": 9.82, "stable_charges": [1, -1], "transition_levels": [{"charges": "+1/-1", "above_valence_band_eV": 7.8, "below_conduction_band_eV": 2.02}]}, "structure": {"cell": {"a": 8.93, "b": 7.446, "c": 13.425, "beta": 127.51}, "sites": [["Sr", "4e", 0.1752, 0.2183, 0.3595], ["Sr", "4e", 0.2642, 0.7202, 0.5395], ["Al", "4e", 0.2961, 0.206, 0.6641], ["Al", "4e", 0.3052, 0.6962, 0.3133], ["F", "4e", 0.0747, 0.2142, 0.6367], ["F", "4e", 0.1179, 0.7303, 0.1507], ["F", "4e", 0.1517, 0.5616, 0.3314], ["F", "4e", 0.2226, 0.611, 0.8489], ["F", "4e", 0.2295, 0.0511, 0.5428], ["F", "4e", 0.2392, 0.1111, 0.0604], ["F", "4e", 0.3704, 0.0122, 0.7757], ["F", "4e", 0.3978, 0.1628, 0.3023], ["F", "4e", 0.458, 0.6901, 0.7865], ["F", "4e", 0.4906, 0.6811, 0.4766]], "relaxed_in": "r²SCAN", "starting_structure": "a measured one from the Crystallography Open Database"}, "ground_state": {"method": "r²SCAN", "program": "our DFT code", "energy_above_hull_meV_per_atom": 0, "magnetic_order": "none"}, "notes_on_the_results": {"notes": ["Charges from +1 to −1 were calculated, in a supercell of 112 atoms whose images lie 11.6 Å apart. There, at one mean-value k-point, away from Γ, VASP relaxed 13 defect structures with PBEsol, and then, with r²SCAN, the best at each charge that the defect held. A relaxation stops, often at its first step in the second functional, once it is predicted to gain under 4 meV more in the first or 8 meV in the second, and that gain is counted. One that runs out of steps may have up to 50 meV left. The size correction (after Kumagai and Oba) uses a static permittivity of 6.6 to 7.2 by axis. Of two sites it is on the one that is lowest at a charge of +1, by 0.03 eV in PBEsol. Its other charges were started only there, and on another site its levels may differ.", "VASP then ran HSE06 on three of the defect's structures and on the perfect cell, with the atoms held. Those are the states that were stable in r²SCAN or might become so, and the hybrid hasn't tested any other charge. The valence-band top is the perfect cell's highest level, moved by r²SCAN's step from its k-point to the true top, and the gap of 9.8 eV is HSE06's by our DFT code.", "As the Fermi level rises through the gap, the defect's charge goes from +1 to −1. (+1/−1) lies 7.80 eV above the valence-band top and 2.02 eV below the conduction-band bottom. It takes more than one electron at once (negative U), and there the charge 0 lies 1.03 eV higher.", "Counting from the valence-band top, the study from r²SCAN's energies, in the same gap, has (+1/−1) at 7.74 eV.", "At a charge of +1, it has 6 F at 1.67 to 1.75 Å, where Al had 6 F at 1.78 to 1.89 Å. At a charge of −1, it has 3 F at 1.72 to 1.75 Å, where Al had 6 F at 1.78 to 1.89 Å (of which 3 F are now 2.45 to 3.59 Å away), and lies 0.5 Å off the site, and one F atom has moved 1.9 Å away from the defect's site.", "HSE06 often makes so wide a gap too narrow, by a few tenths of an eV or, in the widest, by over 2 eV, so levels may lie further from one edge or both than is given, and one just inside the true gap may be missed."], "on_the_method": {"known_error": "Twenty donors' levels were 0.13 eV from measured ones on average, but the eight deeper than 0.1 eV were 0.3 off and the worst 1.2."}}, "run_times": {"this_property": ["Our DFT code, r²SCAN single point (56 atoms, 18 k-points): 13 s on 16 vCPUs (Intel Xeon).", "Our DFT code, HSE06 single point with band energies (56 atoms, 8 k-points, bands at 2 k-points): 1.7 min on 32 vCPUs (AMD EPYC).", "Our DFT code, r²SCAN single point with band energies (56 atoms, 36 k-points, bands at 4 k-points): 33 s on 16 vCPUs (Intel Xeon).", "Our DFT code, r²SCAN DFPT Γ-point phonons, permittivity and Born charges with their ground state (56 atoms, 18 k-points, further k-points of its own for the field's response): 5.7 min on 16 vCPUs (Intel Xeon).", "pydefect, finite-size charge corrections, 14 runs: 1 to 3 s each on 4 vCPUs, summing to 28 s.", "Its runs, timed or not, include those on the perfect crystal, and the semilocal search for the defect's structures."]}}